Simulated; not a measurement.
{"formula": "KMgUBr6", "space_group": "P-31c", "property": "magnetic ground state among collinear orders", "method": {"name": "r²SCAN+U (U = 1 eV on uranium)", "program": "dft", "known_error": "On oxides and halides of Ce and uranium we have tested it on only two measured magnets, which are too few to give its error."}, "notes": ["The moments are spins alone, and a site's is that within a sphere whose radius is about 0.4 of its atom's shortest bond.", "The values with spin–orbit coupling rest on a further run, with no atom moved and the spins started along c. All the others leave it out. A small change in an actinide's spin doesn't show that the coupling matters little.", "The moments on uranium are the spins alone, without the orbital moment, which opposes the spin and is usually as large or larger. The real moments on uranium, and their order, may be quite different, or they may vanish.", "In our tests on UO₂, CeO₂ and CeF₃, the gap in r²SCAN+U was about 1 to 3 eV too narrow (against the measured gaps in Chen and Kaltsoyannis, J. Phys. Chem. C 126, 11426, 2022; Lukens et al., Chemical Science, 2023; and Itoh et al., Journal of Luminescence, 2009).", "With spin–orbit coupling a gap in r²SCAN+U is usually too narrow, so it needn't be nearer the real one than the gap without."], "caution": "Some of these results are doubtful; see the notes after them.", "structure": {"cell": {"a": 7.286, "c": 14.119}, "sites": [["K", "2b", 0, 0, 0], ["Mg", "2c", "1/3", "2/3", 0.25], ["U", "2d", "2/3", "1/3", 0.25], ["Br", "12i", 0.0243, 0.3781, 0.1374]], "relaxed_in": "r²SCAN+U (U = 1 eV on uranium)", "starting_structure": "a calculated one from the Alexandria database"}, "values": {"magnetic_order": "ferromagnetic", "kind_of_order_is_decided_in_this_method": false, "net_moment_μB_per_formula_unit": 3.0, "magnetisation_T": 0.11, "site_moments_μB": {"U": 2.79}, "with_spin_orbit": {"sizes_of_spin_moments_μB": {"U": 2.68}, "net_spin_moment_μB_per_formula_unit": 2.9}, "without_it_on_the_same_k_points": {"sizes_of_spin_moments_μB": {"U": 2.79}, "net_spin_moment_μB_per_formula_unit": 3.0}, "list_of_orders": [{"order": "parallel spins", "energy_meV_per_magnetic_atom": 0}, {"order": "spins opposed in none of the U–U pairs at 7.29 Å and half at 8.22 Å", "energy_meV_per_magnetic_atom": 0.0}, {"order": "spins opposed in none of the U–U pairs at 7.29 Å and all at 8.22 Å", "energy_meV_per_magnetic_atom": 0.0}, {"order": "spins opposed in 2/3 of the U–U pairs at 7.29 Å and 1/3 at 8.22 Å", "energy_meV_per_magnetic_atom": 0.1}]}, "ground_state": {"method": "r²SCAN+U", "program": "dft", "energy_above_hull_meV_per_atom": 33}, "notes_on_the_results": {"notes": ["By their coarse meshes of k-points, the list's energies can be several meV off.", "The magnetic order is undecided, since the lowest states are too close to rank with confidence. One of them has opposed spins and no net moment, and the values are for another. The spins lie 7.3 Å or more apart and hardly couple, so they would be paramagnetic at all but the lowest temperatures.", "This is the lowest state found from seven collinear starts. The list's distances and energies, per U, are from rougher runs with fewer k-points, on the structure relaxed from parallel spins. In the rougher runs, an opposed order at +0.1 meV per U has a gap in r²SCAN+U that is 0.08 eV wider than parallel spins'. The list leaves out further states, from +0.1 up.", "The electrons with a U may settle in several states, and this is the lowest that a search found in this cell."]}}